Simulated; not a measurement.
{"formula": "CsAmW2O8", "space_group": "C2/c", "property": "effective masses", "method": {"name": "r²SCAN without spin–orbit coupling or phonons, as the bare bands' conductivity masses, averaged over each edge's carriers at 300 K", "program": "The DFT code and BoltzTraP2 26.3.1"}, "notes": ["A carrier's mass is the harmonic mean over directions.", "The distance to the next band is the least at one k-point, among the states within 0.1 eV of the edge.", "The masses are averaged over magnetic domains.", "A density-of-states mass is that of one band with both spins which would hold as many carriers.", "The moments are held in their order, which a real crystal may have lost at 300 K. Another order, even of nearly the same energy, can halve or double a heavy mass.", "Values are capped at 50 mₑ. A heavier mass is only rough, and the interpolation's noise can make it far too light.", "The calculated cell is nearly 2 copies of a smaller one. That folds the bands, so the next band can be the same one, brought from another wavevector.", "In reality an actinide's 5f bands are much changed by spin–orbit coupling and by correlation, which are left out, so the figures for any edge that is made of them are only a rough guide.", "The remaining notes are on the crystal's structure and ground state.", "Rough estimates, from structures that learned potentials relaxed, put some other structures of this formula higher, and DFT didn't calculate them.", "Nearly all the compounds of Am from which the hull is built are copies of like elements' compounds, so a missing competing phase is likelier than usual.", "A partly filled 5f shell has several states in r²SCAN, and a calculation can end in one that is up to 0.1 eV per atom above the lowest, with another gap and another ranking of the magnetic orders. In our tests against measurement, r²SCAN bound trivalent americium too weakly, by about 0.8 eV for each Am atom, and tetravalent by 0.4. So it can make americium divalent where it really isn't.", "The ground state's moments on americium are the spins alone, without the orbital moments that spin–orbit coupling brings. In trivalent americium, the usual kind, the orbital moment cancels the spin, so americium may really have no moment.", "r²SCAN puts the filled 5f levels of americium too high and the empty ones too low, so the real gap may be much wider than r²SCAN's, as it was by 1.5 to 2 eV in our tests of three dioxides.", "The ground state's band edges weren't searched for again with spin–orbit coupling, so its gap with that may be too wide. The ground state's two gaps alone don't show whether spin–orbit coupling has inverted the bands.", "With spin–orbit coupling a gap in r²SCAN is usually too narrow, unless the bands are inverted, so it needn't be nearer the real one than the gap without.", "r²SCAN can choose the wrong magnetic order, or give one to a crystal that really has none."], "caution": "Some of these results are doubtful; see the notes after them.", "structure": {"cell": {"a": 10.877, "b": 10.79, "c": 7.678, "beta": 130.34}, "sites": [["Cs", "4e", 0, 0.1964, 0.25], ["Am", "4e", 0, 0.7733, 0.25], ["W", "8f", 0.191, 0.4975, 0.7267], ["O", "8f", 0.0231, 0.3953, 0.9709], ["O", "8f", 0.1373, 0.0775, 0.7026], ["O", "8f", 0.1842, 0.4348, 0.4311], ["O", "8f", 0.2286, 0.1547, 0.1382]], "relaxed_in": "r²SCAN", "starting_structure": "a guess, made by putting other elements into another crystal's structure, with its cell estimated from like compounds, by learned potentials and a fit to DFT's volumes"}, "values": {"electron_mass_mₑ": "over 50", "electron_masses_by_direction_mₑ": {"along b": 45, "at 20° from the normal to the ab plane": 46, "at 20° from a": "over 50"}, "electron_density_of_states_mass_mₑ": 11, "effective_density_of_conduction_states_at_300_K_per_cm3": 9.5e+20, "distance_to_the_next_conduction_band_of_its_spin_eV": 0.0, "distance_to_the_conduction_bottom_of_the_other_spin_eV": 1.65, "hole_mass_mₑ": "over 50", "hole_masses_by_direction_mₑ": {"along b": 41, "at 15° from the normal to the ab plane": 49, "at 15° from a": "over 50"}, "hole_density_of_states_mass_mₑ": 12, "effective_density_of_valence_states_at_300_K_per_cm3": 1e+21, "distance_to_the_next_valence_band_of_its_spin_eV": 0.0, "distance_to_the_valence_top_of_the_other_spin_eV": 1.82}, "ground_state": {"method": "r²SCAN", "program": "dft", "energy_above_hull_meV_per_atom": 0, "magnetic_order": "ferromagnetic", "kind_of_order_is_decided_in_this_method": false}, "notes_on_the_results": {"notes": ["Spin–orbit coupling, which is left out, takes much of r²SCAN's gap, so the real masses may be far from these, and even several times lighter.", "Electrons: 45.0 mₑ along b, 45.5 at 20° from the normal to the ab plane and 77 at 20° from a, with a harmonic mean of 52. Their density-of-states mass, that of one band with both spins which would hold as many carriers as all their valleys do, is 11.2 mₑ. At the edge's own wavevector, the next band of its spin lies 0.01 eV higher. Among the states within 0.1 eV of the edge, that vertical distance falls to zero. The other spin's edge lies about 1.65 eV higher.", "Holes: 41.3 mₑ along b, 49.1 at 15° from the normal to the ab plane and 67 at 15° from a, with a harmonic mean of 50. Their density-of-states mass, that of one band with both spins which would hold as many carriers as all their valleys do, is 12.0 mₑ. At the edge's own wavevector, the next band of its spin lies 0.02 eV lower. Among the states within 0.1 eV of the edge, that vertical distance falls to zero. The other spin's edge lies about 1.82 eV lower.", "The gap of these bands, 0.69 eV, is well under HSE06's, 3.33, so their edges may be other states than the real ones, or have other shapes.", "A check of the slopes at some points suggests that the interpolation makes the electrons about 12% too heavy.", "The remaining notes are on the crystal's structure and ground state.", "The magnetic order is undecided, since the lowest states are too close to rank with confidence.", "A distortion to a lower symmetry shifts atoms by up to 0.07 Å, which is averaged out in the structure that is given."], "on_the_method": {"known_error": "We have no test on magnets or on bands as narrow as its electrons' and holes', whose masses depend strongly on the functional, and whose real carriers often hop as small polarons."}}, "run_times": {"this_property": ["r²SCAN single point with band energies, 7 runs (48 atoms, 75 k-points, spin-polarised): from 4.7 min (bands at 2 k-points) to 15 min (bands at 160 k-points) on 16 vCPUs, summing to 80 min.", "BoltzTraP2, band interpolation and Boltzmann transport (48 atoms, 16 bands, 46 irreducible k-points): 3 s on 4 vCPUs (AMD EPYC).", "Together these used 21 vCPU-hours."]}}